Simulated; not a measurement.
{"formula": "Cs2TeSe4", "space_group": "C2/m", "property": "refractive index and optical absorption", "method": {"name": "r²SCAN+rVV10 by independent particles, moved to HSE06's gap, without excitons, local fields, phonons or spin–orbit coupling", "program": "dft", "known_error": "In our tests on 54 crystals with direct gaps over 1.2 eV, it missed the refractive index measured below the gap by 3% on average, while Abbe numbers were about a quarter too high, and absorption near the edge was often only half the measured."}, "notes": ["If p, d or f levels of Te form a band edge, spin–orbit coupling mixes them, which can shrink the spread between polarisations.", "The onsets share the error of HSE06's gap. In our tests on 150 semiconductors to which it gave 1 to 4 eV, HSE06 missed the measured gap by 0.3 eV on average, and was up to about 1 eV too narrow in ionic ones.", "Coordinates of k are in the reciprocal axes of the conventional cell.", "The remaining notes are on the crystal's structure and ground state.", "Without spin–orbit coupling, a narrow gap in r²SCAN+rVV10 of a compound of Sb, Te, Hg or Tl can be too wide as well as too narrow."], "caution": "Some of these results are doubtful; see the notes after them.", "values": {"refractive_index_at_long_wavelengths": 2.67, "electronic_permittivity": 7.12, "refractive_index_at_589_nm": 3.4, "refractive_index_at_589_nm_by_polarisation": {"at 38° from a": 2.82, "along b": 3.67, "at 12° from c": 3.66}, "birefringence_at_long_wavelengths": 0.555, "birefringence_at_589_nm": 0.844, "abbe_number": null, "onset_of_direct_absorption_at_1_per_μm_eV": 1.9, "onset_above_band_gap_eV": 0.24, "onset_of_direct_absorption_at_10_per_μm_eV": 2.16, "direct_absorption_at_589_nm_per_μm": 8.0, "efficiency_of_an_ideal_solar_cell_0.5_μm_thick_by_direct_absorption_percent": 21.1}, "structure": {"cell": {"a": 11.642, "b": 8.8, "c": 5.343, "beta": 116.09}, "sites": [["Cs", "4i", 0.3243, 0, 0.6642], ["Te", "2a", 0, 0, 0], ["Se", "8j", 0.0791, 0.2292, 0.7344]], "relaxed_in": "r²SCAN+rVV10", "starting_structure": "a calculated one, made by putting other elements into a structure from the Materials Project or the Crystallography Open Database and relaxing it with the learned potential PET-OMat"}, "ground_state": {"method": "r²SCAN+rVV10", "program": "dft", "energy_above_hull_meV_per_atom": 0, "magnetic_order": "none"}, "notes_on_the_results": {"notes": ["Every transition is moved up by 0.54 eV, which makes the least direct gap 1.88 eV, as in HSE06. The band gap in HSE06 is 1.66 eV, and without phonons nothing is absorbed between the two.", "The transition across r²SCAN+rVV10's least direct gap, at the zone-boundary point k = (1, 0, −0.5), is allowed: its Kane energy 2|p|²/m is 1.00 eV, as a mean over polarisations.", "Some polarisation reaches 1 per μm at 1.88 eV, and at 2.10 eV all of them do, a spread of 0.22 eV. The first polarisation lies at 12° from a and the last nearly perpendicular to the ab plane, 80° apart.", "Up to 9 eV, the mean ε₂, smoothed by 0.1 eV, has peaks of 12 at 3.0 eV, 6.4 at 5.2 eV and 5.2 at 6.7 eV.", "Light of 589 nm lies above the direct gap, so the index there is the real part of a complex one, which we haven't tested and which can change fast with the wavelength. The mean index rises by 0.0273 from 656 to 486 nm, for an Abbe number of 88.3, which doesn't count, since the crystal absorbs at or near those wavelengths.", "Sunlight (AM1.5G) offers 23.7 mA/cm² above the band gap of 1.66 eV, of which a film 500 nm thick on a mirror, with no reflection at its front, absorbs 17.0 by direct transitions. With only the radiative loss of a perfect absorber with that gap, a film's efficiency would be 21.1%.", "Spin–orbit coupling, which is left out, narrows the least direct gap by 0.06 eV, and may move the onsets by as much."]}, "run_times": {"this_property": ["HSE06 single point with band energies (7 atoms, 75 k-points, bands at 7 k-points): 23 s on 16 vCPUs (AMD EPYC).", "r²SCAN+rVV10 single point with independent-particle optics (7 atoms, 80 k-points, 20-point k-mesh for the optics, 92 bands, k·p interpolation between the k-points): 46 s on 4 vCPUs (Intel Xeon).", "r²SCAN+rVV10 single point with independent-particle optics (7 atoms, 80 k-points, 1 k-point for the optics, 13 empty bands): 30 s on 4 vCPUs (Intel Xeon).", "Together these used 11 vCPU-minutes."]}}